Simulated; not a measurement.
{"formula": "Fr3Pb2F7", "space_group": "I4/mmm", "property": "spin–orbit splittings at the band edges", "method": {"name": "r²SCAN with spin–orbit coupling", "program": "dft", "known_error": "In our tests on 11 semiconductors with no atom heavier than tellurium, r²SCAN's split-off energies were typically 5% under the measured ones (in Carrier and Wei, arXiv:cond-mat/0403409), while its gaps are usually too narrow, and its spin splittings have had only one test against measurement (Sakano et al., arXiv:1205.3005)."}, "notes": ["The bands, and so the gap, were made self-consistent with spin–orbit coupling, with no atom moved.", "The crystal has an inversion, which with time reversal keeps every level twofold, so no band's spins are split.", "Coordinates of k are in the reciprocal axes of the conventional cell.", "The remaining notes are on the crystal's structure and ground state.", "Nearly all the compounds of Fr from which the hull is built are copies of like elements' compounds, so a missing competing phase is likelier than usual.", "Without spin–orbit coupling, the gap in r²SCAN of a halide of Tl or Pb is typically about 10% too narrow.", "With spin–orbit coupling a gap in r²SCAN is usually too narrow, so it needn't be nearer the real one than the gap without."], "structure": {"cell": {"a": 4.851, "c": 24.954}, "sites": [["Fr", "2a", 0, 0, 0], ["Fr", "4e", 0, 0, 0.1866], ["Pb", "4e", 0, 0, 0.4015], ["F", "2b", 0, 0, 0.5], ["F", "4e", 0, 0, 0.3053], ["F", "8g", 0, 0.5, 0.0979]], "relaxed_in": "r²SCAN", "starting_structure": "a guess, made by putting other elements into another crystal's structure, with its cell estimated from like compounds, by learned potentials and a fit to DFT's volumes"}, "values": {"r²SCAN_gap_without_the_coupling_eV": 3.58, "r²SCAN_gap_with_the_coupling_eV": 2.67, "valence_top_at": "zone-boundary point k = (0.5, 0.5, 0)", "conduction_bottom_at": "zone-boundary point k = (0.5, 0.5, 0)", "valence_spin_splitting_meV": 0, "valence_spin_splitting_coefficient_α_eV_Å": 0, "conduction_spin_splitting_meV": 0, "conduction_spin_splitting_coefficient_α_eV_Å": 0}, "ground_state": {"method": "r²SCAN", "program": "dft", "energy_above_hull_meV_per_atom": 1, "magnetic_order": "none"}, "notes_on_the_results": {"notes": ["Without the coupling, neither edge is a threefold level that lies clear of the other bands, so no split-off energy is given."]}, "run_times": {"this_property": ["r²SCAN+SOC single point with band energies (12 atoms, 49 k-points, with a search for the band edges over many further k-points): 80 s on 16 vCPUs (AMD EPYC)."]}}